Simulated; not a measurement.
{"formula": "Ca5LaTl6", "space_group": "Cmmm", "property": "Bader charges", "method": {"name": "r²SCAN, with Bader's analysis of the density", "program": "our DFT code", "known_error": "In our tests on over 100 crystals, our DFT code's and VASP's mean charges of an element differed by 0.01 e in the median, and by about 0.3 e at most, in perchlorates, where our DFT code's match a calculation with all the electrons."}, "notes": ["A Bader charge is not an oxidation state: in a salt it's usually smaller, and in an alloy it also counts how the atoms share the space.", "Our own script averages the atoms' charges, and gives any maximum of the density on a bond between two like atoms of a non-metal or metalloid to those atoms.", "Electrons between the atoms, as in an electride, count as an atom's unless the density has a maximum there.", "The values leave out spin–orbit coupling."], "values": {"mean_charges_e": {"Ca": 1.33, "La": 1.3, "Tl": -1.33}, "mean_basin_volumes_Å3": {"Ca": 15.7, "La": 26.1, "Tl": 40.9}}, "structure": {"cell": {"a": 5.491, "b": 16.494, "c": 7.738}, "sites": [["Ca", "2a", 0, 0, 0], ["Ca", "4i", 0, 0.3343, 0], ["Ca", "4j", 0, 0.3299, 0.5], ["La", "2d", 0, 0, 0.5], ["Tl", "4l", 0, 0.5, 0.2431], ["Tl", "8n", 0, 0.1679, 0.2423]], "relaxed_in": "r²SCAN", "starting_structure": "a calculated one from the Alexandria database"}, "ground_state": {"method": "r²SCAN", "program": "our DFT code", "energy_above_hull_meV_per_atom": 0, "magnetic_order": "none"}, "run_times": {"this_property": ["Our DFT code, r²SCAN single point with Bader charges (12 atoms, 270 k-points): 18 s on 16 vCPUs (Intel Xeon)."]}}